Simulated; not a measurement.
{"formula": "PdAuIn2", "space_group": "P-3m1", "property": "optical response and colour of a metal", "method": {"name": "r²SCAN", "program": "dft", "known_error": "In our tests on 21 metals, its reflectance near 633 nm missed the measured one by 4 percentage points in the median, but by 19 to 28 in copper, TiN and AuAl₂, and in an earlier test by 38 in VN."}, "notes": ["The spectrum is that of independent particles, without local fields or spin–orbit coupling. The free electrons' damping isn't calculated, but taken as 0.1 eV. The transitions between bands are smeared by 0.1 eV, and their lifetimes, which would smooth peaks and dips, are left out.", "A reflectance is a flat surface's at normal incidence, and the colour is that of its mirror reflection in daylight. They and ε are means over polarisations. The film is free-standing and has that mean ε, and the sunlight is AM1.5G. The sphere is far smaller than the wavelength, and a value for a range is a mean over photon energy.", "r²SCAN puts the filled d bands of Au too high, so any transitions from them begin too low, in a true metal by some tenths of an eV.", "The lowest plasmon is taken as the first energy at which ε₁ rises through zero with an ε₂ under 2, or under 5 if that zero is sharp. The strongest peak of energy loss can lie far higher. Over 8 eV ε₁ often grazes zero, so the plasmon can be many eV wide, and another zero could have counted. Its energy hasn't been tested against measurement."], "structure": {"cell": {"a": 4.233, "c": 5.484}, "sites": [["Pd", "1a", 0, 0, 0], ["Au", "1b", 0, 0, 0.5], ["In", "2d", "1/3", "2/3", 0.2332]], "relaxed_in": "r²SCAN", "starting_structure": "a calculated one, made by putting other elements into a structure from the Materials Project or the Crystallography Open Database and relaxing it with the learned potential PET-OMat"}, "values": {"unscreened_plasma_energy_of_free_electrons_eV": 7.57, "least_unscreened_plasma_energy_over_polarisations_eV": 5.72, "polarisation_of_plasmon_and_onset": "across c", "lowest_plasmon_eV": 9.0, "interband_onset_eV": null, "reflectance_percent": {"450 nm": 57, "550 nm": 67, "633 nm": 70, "650 nm": 71}, "permittivity_at_633_nm": {"ε1": -13, "ε2": 9.9}, "interband_ε2": {"0.5 eV": 43, "0.75 eV": 38, "1 eV": 26, "1.25 eV": 21, "1.5 eV": 15, "2 eV": 9.1, "3 eV": 9.2, "5 eV": 4.4}, "plasmonic_quality_−ε1/ε2_at_633_nm": 1.4, "colour_CIELAB": {"L*": 85, "a*": 0, "b*": 8, "C*": 8}, "sunlight_absorbed_by_an_opaque_piece_percent": 25, "daylight_through_a_10_nm_film_percent": 38, "width_of_hyperbolic_range_eV": 0.0, "absorption_of_a_small_sphere_in_water_um2_per_um3": {"400 to 700 nm": 20, "700 to 1350 nm": 3.4}, "mean_interband_ε2_from_800_to_2500_nm": 28}, "ground_state": {"method": "r²SCAN", "program": "dft", "energy_above_hull_meV_per_atom": 14, "magnetic_order": "none"}, "notes_on_the_results": {"notes": ["The free electrons' plasma energy is 7.57 eV (8.3 across c and 5.7 along c). The plasmon is given for light polarised across c, where the crystal conducts best. With the transitions between bands, the lowest plasmon lies at 9.00 eV, where that polarisation's ε₁ rises through zero and ε₂, with the free electrons' part, is 1.7.", "Up to 8 eV, the mean ε₂ of the transitions between bands has a local peak of 9.3 at 3.0 eV. For light polarised across c, the ε₂ of the transitions between bands is already over 1 at 0.3 eV, the lowest energy that is looked at, so no onset is given. A clear window, in which it stays under 1 just above the plasmon, is looked for only where the plasmon lies under 5 eV.", "At 633 nm, by axis, ε is −19 + 11i across c and −2.3 + 8.6i along c. Depending on the polarisation, it reflects 81% across c and 46% along c, a contrast of 35 points.", "The absorption of a small sphere of it in water has no strong, clear peak between 0.5 and 5 eV, but rises to 117 μm² per μm³ by 5 eV. The sphere's plasmon needs ε₁ near −3.5 and a small ε₂.", "From 2.17 eV to 3.18 eV, ε₁ is negative for one polarisation and positive for another. But to count as hyperbolic it has to be larger in size than ε₂ in both, and no such range is 0.05 eV wide. Within that stretch it comes nearest at 2.72 eV, where ε is −7.6 + 7.0i across c and 2.7 + 12i along c."]}, "run_times": {"this_property": ["r²SCAN single point with independent-particle optics (4 atoms, 800 k-points, 30 empty bands, k·p interpolation between the k-points): 7.3 min on 4 vCPUs (AMD EPYC)."]}}